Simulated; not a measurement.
{"formula": "Ca4Au3Ga", "space_group": "Pmm2", "property": "Bader charges", "method": {"name": "r²SCAN, with Bader's analysis of the density", "program": "our DFT code", "known_error": "In our tests on over 100 crystals, our DFT code's and VASP's mean charges of an element differed by 0.01 e in the median, and by about 0.3 e at most, in perchlorates, where our DFT code's match a calculation with all the electrons."}, "notes": ["Sites are numbered by element in the order of the structure's list, and are given only where an element's atoms differ by 0.05 e or more.", "A Bader charge is not an oxidation state: in a salt it's usually smaller, and in an alloy it also counts how the atoms share the space.", "Our own script averages the atoms' charges, and gives any maximum of the density on a bond between two like atoms of a non-metal or metalloid to those atoms.", "Electrons between the atoms, as in an electride, count as an atom's unless the density has a maximum there.", "The values leave out spin–orbit coupling."], "structure": {"cell": {"a": 4.009, "b": 4.552, "c": 11.12}, "sites": [["Ca", "1a", 0, 0, 0], ["Ca", "1b", 0, 0.5, 0.2868], ["Ca", "1c", 0.5, 0, 0.4991], ["Ca", "1d", 0.5, 0.5, 0.7817], ["Au", "1a", 0, 0, 0.7217], ["Au", "1b", 0, 0.5, 0.5623], ["Au", "1c", 0.5, 0, 0.2098], ["Ga", "1d", 0.5, 0.5, 0.073]], "relaxed_in": "r²SCAN", "starting_structure": "a calculated one from the Alexandria database"}, "values": {"mean_charges_e": {"Ca": 1.38, "Au": -1.49, "Ga": -1.03}, "charges_of_unlike_sites_e": {"Au1": -1.39, "Au2": -1.41, "Au3": -1.68}, "mean_basin_volumes_Å3": {"Ca": 15.1, "Au": 36.5, "Ga": 33.0}}, "ground_state": {"method": "r²SCAN", "program": "our DFT code", "energy_above_hull_meV_per_atom": 25, "magnetic_order": "none"}, "run_times": {"this_property": ["Our DFT code, r²SCAN single point with Bader charges (8 atoms, 432 k-points): 43 s on 4 vCPUs (AMD EPYC)."]}}